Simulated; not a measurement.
{"formula": "BaErAgTe3", "space_group": "Cmcm", "property": "band gap", "method": {"name": "HSE06, without phonons or spin–orbit coupling, but for the values that name the coupling", "program": "our DFT code", "known_error": "In our tests on 80 compounds of Cu or Ag, HSE06 missed the measured gap by 0.35 eV on average, and was usually too narrow."}, "notes": ["Real 4f levels can lie within the gap, and absorb light below it.", "Coordinates of k are in the reciprocal axes of the conventional cell.", "The remaining notes are on the crystal's structure and ground state.", "Er is calculated as trivalent, with its 4f electrons held in the core, so their moment and levels are left out. Its PAW file is pslibrary's, regenerated with an added f projector that was set by agreement with VASP.", "The ground state's values with spin–orbit coupling are our DFT code's without it, plus the changes that VASP finds in r²SCAN, since our DFT code can't add it with our PAW files that hold 4f electrons in the core."], "caution": "The crystal's structure or ground state is in some doubt; see the notes after the results.", "structure": {"cell": {"a": 4.478, "b": 14.934, "c": 11.339}, "sites": [["Ag", "4c", 0, 0.4677, 0.25], ["Ba", "4c", 0, 0.7557, 0.25], ["Er", "4a", 0, 0, 0], ["Te", "4c", 0, 0.0792, 0.25], ["Te", "8f", 0, 0.3618, 0.0489]], "relaxed_in": "r²SCAN+rVV10", "starting_structure": "a calculated one from the Alexandria database"}, "values": {"band_gap_eV": 1.32, "gap_type": "indirect", "valence_top_at": "Γ", "conduction_bottom_at": "zone-boundary point k = (0, 1, 0)", "least_direct_gap_eV": 1.64, "least_direct_gap_at": "zone-boundary point k = (0, 1, 0)", "band_gap_with_spin_orbit_eV": 1.08, "least_direct_gap_with_spin_orbit_eV": 1.44}, "ground_state": {"method": "r²SCAN+rVV10", "program": "our DFT code", "energy_above_hull_meV_per_atom": 0, "band_gap_eV": 0.98, "band_gap_with_spin_orbit_eV": 0.74, "magnetic_order_without_4f_moments": "none"}, "notes_on_the_results": {"notes": ["The gap with spin–orbit coupling is HSE06's, less the 0.24 eV that the coupling takes from the gap in VASP's r²SCAN on this structure. That is only an estimate, and may be too wide, since VASP's band edges weren't searched for. The least direct gap with it is estimated in the same way. The coupling can't be added in our DFT code, since our PAW files with 4f electrons in the core are only scalar-relativistic.", "The remaining notes are on the crystal's structure and ground state.", "The ground state's band edges weren't searched for again with spin–orbit coupling, so its gap with that may be too wide."]}, "run_times": {"this_property": ["Our DFT code, HSE06 single point with band energies (12 atoms, 48 k-points, bands at 1 k-point): 3.5 min on 16 vCPUs (Intel Xeon).", "Our DFT code, HSE06 single point (12 atoms, 48 k-points): 2.0 min on 16 vCPUs (AMD EPYC).", "Together these used 89 vCPU-minutes."]}}